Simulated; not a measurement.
{"material": "amorphous SiO₂/largely crystalline HfO₂ with an oxide layer of 50% La and 50% Tm", "family": "dipole layers between amorphous silica and largely crystalline hafnia", "design": {"dopant": "La", "codopant": "Tm", "share": 50}, "added_cations_1e14_per_cm2": {"La": 3.63, "Tm": 3.63}, "method": "Learned potentials made this structure. NEP89 quenched the two films, and PET-MAD relaxed them, and then, with every mass set to 25 u, melted the middle of the stack at 5000 K, held it at 3200 K for 4.5 ps, cooled it to 1400 K in 9 ps and then to 100 K, and relaxed it. r²SCAN in our DFT code at 500 eV (PAW, Γ point, dipole correction) then relaxed it for up to 12 steps, towards 0.12 eV/Å. Atoms tagged 0 stayed where the potentials put them, and those tagged 2 moved as one body. The undoped stacks' and crystalline oxides' values were calculated beforehand in our DFT code, with the same PAW files. A threshold shift is the vacuum step of a blank, which is the same stack with a layer of HfO₂, less this stack's. The learned potential is poor for open 4f shells, so it melted Lu in place of Tm, and only the DFT relaxation tells the two apart. There Tm is trivalent, with its 4f electrons held in the core, so their levels are left out of the gap.", "check_against_measurements": "This method missed its check: for six elements, differences between mean shifts were 0.32 V off, where 0.25 was allowed and predicting no change gives 0.44. That supports a large change's direction, and not its size. The other quantities are unchecked. No measured shift was compared for Tm.", "limits": "There is no silicon channel, gate metal or fixed charge, and the layer was put at the interface by hand. The potentials have no explicit long-range electrostatics. PET-MAD's energies favour large dipoles more than r²SCAN's do, so it probably exaggerates differences between layers. The slab's free faces can set its gap. The melt's height is fixed by an assumed volume for each oxide, which the added thickness mostly repeats.", "note": "This is one small glass. Its step scatters from glass to glass by 0.6 to 1.2 V, depending on the layer, so only the mean of many is a prediction. A state's shares are as our DFT code divides it among the atoms, and another division would give other shares.", "caution": "Some of these results are doubtful; see the notes after them.", "zero_of_the_shifts": "The blank only adds HfO₂ to HfO₂, which should shift nothing, yet its vacuum step lies 0.26 ± 0.05 V from that of the stack with no layer, for an unknown cause. So the zero of these shifts is unsure by about that much, and those from the blank were mostly more negative than the measured ones.", "threshold_shift_of_all_cells_V": {"mean": -0.441, "standard_error": 0.075, "cells": 128, "mean_from_the_stack_with_no_layer": -0.177}, "r2SCAN": {"vacuum_step_hafnia_less_silica_eV": -1.089, "slab_gap_eV": 4.266, "highest_filled_state_shares": {"O": 0.95, "Si": 0.01, "Hf": 0.03, "La": 0.01, "Tm": 0.01}, "lowest_empty_state_shares": {"O": 0.43, "Si": 0.01, "Hf": 0.46, "La": 0.09, "Tm": 0.02}, "threshold_shift_V": -0.187, "largest_force_left_eV_per_angstrom": 0.077, "dopants": {"La": {"effective_coordination_number": 4.58, "oxygen_bond_angstrom": 2.377, "share_of_its_oxygens_on_Si": 0.38, "share_of_its_oxygens_on_Hf": 0.5}, "Tm": {"effective_coordination_number": 4.73, "oxygen_bond_angstrom": 2.197, "share_of_its_oxygens_on_Si": 0.59, "share_of_its_oxygens_on_Hf": 0.35}}, "Si_O_Si_bridges": 41, "oxygens_on_one_Si": 14, "O_O_bonds": 0}, "structure_from_the_learned_potentials": {"cell_angstrom": [10.5, 10.5, 29.0], "elements": "O O O O O O Si O Si Si Si O O O O O Si Si Si O O O O O O Si Si Si O O O Si O O O O Si O O O O Si O O O O Si Si O O Si Si O O Si O O O O O Si Si Si Si O O O Si O O O Si O O Hf O O Hf Hf Hf O O O Hf O O O O Hf O O O Hf O O Hf O O O O Hf O Hf O O Hf O O O O O O Hf Hf Hf O Hf Hf O O O Hf Hf O Hf O O O Hf O Hf O O O O O O O O Hf Hf O O Hf La La O O O O O Tm Tm O La La O O O Tm Tm O O O", "tags": "01000110010010111010110110011101111010000110111101110000110000011010101022221112112112212212212122211122122221112211111112221112121121212122221111111111111111111111", "positions_angstrom": [[2.609, 7.785, 8.062], [5.556, 3.14, 13.407], [5.663, 5.964, 8.279], [4.306, 8.141, 6.114], [8.296, 1.01, 5.95], [5.473, 6.853, 11.305], [7.808, 10.147, 11.249], [8.242, 5.737, 7.274], [5.286, 4.387, 8.213], [8.038, 1.072, 14.076], [10.488, 8.053, 6.228], [6.395, 3.799, 7.203], [3.31, 7.767, 12.443], [2.153, 3.563, 5.494], [5.161, 3.682, 9.653], [1.083, 9.793, 9.376], [1.393, 5.869, 10.824], [8.825, 5.439, 5.787], [1.244, 8.219, 8.9], [3.838, 4.085, 7.551], [2.574, 2.828, 9.247], [5.348, 4.791, 18.746], [0.274, 1.742, 5.784], [3.638, 2.9, 11.607], [4.487, 1.174, 9.769], [6.728, 1.001, 6.28], [0.624, 3.317, 6.028], [2.989, 8.965, 13.502], [7.601, 6.926, 9.645], [9.25, 10.425, 10.535], [6.477, 1.127, 7.908], [5.622, 0.324, 9.022], [0.934, 5.802, 12.351], [7.624, 8.573, 11.772], [3.1, 2.746, 14.062], [6.797, 8.0, 7.298], [1.033, 3.283, 9.126], [1.538, 8.068, 5.71], [9.853, 0.628, 7.978], [2.889, 5.972, 6.038], [6.051, 10.086, 5.857], [5.325, 5.113, 16.091], [0.285, 1.986, 9.814], [4.785, 4.361, 5.134], [1.795, 9.98, 13.184], [0.775, 4.621, 9.988], [3.941, 2.66, 10.058], [10.393, 0.432, 9.474], [9.567, 6.902, 5.49], [8.507, 2.638, 14.26], [3.993, 6.44, 11.822], [7.105, 7.067, 11.199], [9.976, 4.324, 5.458], [4.895, 9.647, 8.178], [7.15, 6.618, 8.091], [6.222, 2.207, 5.297], [2.501, 8.217, 14.899], [0.984, 7.306, 10.192], [7.487, 4.775, 5.024], [0.604, 3.731, 7.582], [3.409, 4.463, 6.017], [5.507, 8.925, 6.86], [6.265, 3.812, 5.583], [4.044, 3.594, 13.01], [7.571, 0.661, 12.516], [0.049, 7.833, 7.879], [6.635, 10.306, 10.159], [2.859, 7.511, 6.478], [7.728, 6.06, 12.282], [9.984, 9.557, 5.879], [6.823, 4.72, 16.738], [9.77, 0.587, 6.371], [8.976, 3.598, 21.961], [1.983, 8.849, 21.968], [7.226, 10.263, 22.447], [3.726, 1.203, 23.976], [0.221, 4.749, 20.33], [3.74, 0.866, 18.508], [2.446, 2.742, 16.073], [5.478, 2.35, 23.549], [6.805, 8.763, 16.061], [9.231, 4.682, 18.142], [3.732, 8.894, 23.927], [0.336, 0.872, 18.201], [7.273, 9.702, 20.169], [1.979, 6.127, 22.159], [7.229, 6.454, 23.971], [0.289, 7.54, 20.225], [7.228, 5.013, 22.445], [1.979, 3.6, 21.964], [4.175, 3.948, 16.113], [5.481, 3.596, 21.962], [3.727, 10.262, 22.45], [3.726, 7.55, 19.914], [8.978, 8.847, 21.965], [5.597, 3.159, 19.84], [0.23, 6.454, 23.973], [5.477, 0.876, 22.161], [7.228, 1.204, 23.971], [0.281, 2.203, 19.814], [7.28, 5.738, 18.472], [4.496, 6.351, 16.85], [8.977, 2.351, 23.546], [3.729, 3.645, 23.921], [1.85, 7.277, 18.234], [1.98, 7.598, 23.551], [1.978, 0.877, 22.16], [0.228, 1.205, 23.974], [3.73, 6.452, 23.972], [2.021, 10.085, 18.258], [8.89, 7.147, 18.617], [3.496, 4.817, 20.39], [0.228, 10.264, 22.449], [3.728, 5.013, 22.445], [0.23, 6.109, 18.83], [10.23, 7.962, 15.05], [2.015, 3.401, 19.867], [3.593, 5.956, 18.7], [9.152, 2.119, 17.757], [5.44, 1.93, 18.209], [7.386, 2.18, 19.863], [5.479, 7.599, 23.547], [1.978, 2.35, 23.549], [0.227, 8.895, 23.924], [5.407, 8.791, 19.879], [3.701, 10.075, 20.289], [7.445, 4.759, 20.224], [8.978, 0.874, 22.159], [1.971, 8.724, 19.79], [5.476, 8.848, 21.962], [9.148, 8.824, 19.796], [6.215, 7.328, 18.9], [5.479, 6.125, 22.156], [3.726, 1.002, 16.246], [7.226, 8.896, 23.921], [9.358, 9.946, 18.104], [7.228, 3.647, 23.923], [3.74, 2.241, 20.078], [0.225, 3.646, 23.92], [0.228, 5.014, 22.446], [8.979, 7.599, 23.55], [8.979, 6.126, 22.159], [0.273, 10.058, 20.256], [9.033, 3.264, 19.726], [4.599, 8.603, 16.17], [0.978, 6.148, 14.522], [3.042, 5.861, 10.644], [5.107, 9.81, 18.141], [3.907, 5.217, 12.941], [9.096, 10.417, 14.453], [8.977, 5.389, 14.867], [7.339, 4.542, 13.693], [4.786, 1.23, 14.446], [5.903, 5.777, 14.706], [8.076, 7.816, 14.534], [7.246, 0.527, 17.589], [0.828, 1.181, 16.179], [2.191, 2.24, 18.082], [1.916, 4.803, 18.369], [0.601, 9.906, 14.913], [9.38, 3.648, 16.105], [4.396, 9.716, 13.891], [0.934, 4.039, 15.753], [6.763, 0.98, 15.118]]}, "structure_after_r2SCAN": {"cell_angstrom": [10.5, 10.5, 29.0], "elements": "O O O O O O Si O Si Si Si O O O O O Si Si Si O O O O O O Si Si Si O O O Si O O O O Si O O O O Si O O O O Si Si O O Si Si O O Si O O O O O Si Si Si Si O O O Si O O O Si O O Hf O O Hf Hf Hf O O O Hf O O O O Hf O O O Hf O O Hf O O O O Hf O Hf O O Hf O O O O O O Hf Hf Hf O Hf Hf O O O Hf Hf O Hf O O O Hf O Hf O O O O O O O O Hf Hf O O Hf La La O O O O O Tm Tm O La La O O O Tm Tm O O O", "tags": "01000110010010111010110110011101111010000110111101110000110000011010101022221112112112212212212122211122122221112211111112221112121121212122221111111111111111111111", "positions_angstrom": [[2.609, 7.785, 8.062], [5.967, 3.01, 13.057], [5.663, 5.964, 8.279], [4.306, 8.141, 6.114], [8.296, 1.01, 5.95], [5.773, 6.602, 11.293], [7.923, 10.037, 11.21], [8.242, 5.737, 7.274], [5.286, 4.387, 8.213], [8.554, 0.877, 13.967], [10.488, 8.053, 6.228], [6.395, 3.799, 7.203], [3.672, 7.639, 12.4], [2.153, 3.563, 5.494], [5.205, 3.623, 9.616], [1.131, 9.782, 9.338], [1.627, 5.834, 10.786], [8.825, 5.439, 5.787], [1.26, 8.202, 8.897], [3.838, 4.085, 7.551], [2.638, 2.69, 9.166], [6.117, 4.545, 18.541], [0.274, 1.742, 5.784], [3.688, 2.914, 11.549], [4.582, 1.109, 9.844], [6.728, 1.001, 6.28], [0.624, 3.317, 6.028], [3.574, 8.892, 13.442], [7.739, 6.91, 9.57], [9.343, 10.368, 10.503], [6.477, 1.127, 7.908], [5.683, 0.278, 9.038], [1.245, 5.757, 12.324], [7.798, 8.464, 11.714], [3.625, 2.522, 13.992], [6.797, 8.0, 7.298], [1.116, 3.246, 9.097], [1.538, 8.068, 5.71], [9.853, 0.628, 7.978], [2.889, 5.972, 6.038], [6.051, 10.086, 5.857], [6.024, 4.843, 15.896], [0.335, 1.975, 9.798], [4.785, 4.361, 5.134], [2.424, 9.954, 13.135], [0.978, 4.589, 9.968], [3.99, 2.592, 10.022], [10.453, 0.423, 9.447], [9.567, 6.902, 5.49], [9.052, 2.434, 14.045], [4.269, 6.281, 11.78], [7.362, 6.949, 11.146], [9.976, 4.324, 5.458], [4.895, 9.647, 8.178], [7.15, 6.618, 8.091], [6.222, 2.207, 5.297], [3.12, 8.176, 14.86], [1.121, 7.259, 10.184], [7.487, 4.775, 5.024], [0.604, 3.731, 7.582], [3.409, 4.463, 6.017], [5.507, 8.925, 6.86], [6.265, 3.812, 5.583], [4.407, 3.449, 12.893], [7.767, 0.498, 12.528], [0.049, 7.833, 7.879], [6.73, 10.227, 10.14], [2.859, 7.511, 6.478], [8.175, 5.949, 12.091], [9.984, 9.557, 5.879], [7.555, 4.521, 16.516], [9.77, 0.587, 6.371], [9.763, 3.367, 21.77], [2.77, 8.618, 21.777], [8.013, 10.032, 22.255], [4.513, 0.972, 23.784], [0.994, 4.541, 20.132], [4.488, 0.644, 18.299], [3.061, 2.566, 15.977], [6.265, 2.119, 23.358], [7.525, 8.49, 15.802], [9.964, 4.482, 17.932], [4.518, 8.663, 23.735], [1.071, 0.675, 18.09], [8.042, 9.443, 19.95], [2.766, 5.896, 21.967], [8.016, 6.222, 23.78], [1.066, 7.318, 20.021], [8.014, 4.782, 22.254], [2.765, 3.368, 21.773], [4.928, 3.637, 15.936], [6.268, 3.365, 21.771], [4.514, 10.031, 22.259], [4.487, 7.324, 19.747], [9.764, 8.616, 21.774], [6.338, 2.928, 19.664], [1.016, 6.222, 23.782], [6.263, 0.644, 21.97], [8.015, 0.973, 23.78], [1.019, 1.998, 19.687], [8.018, 5.515, 18.271], [5.177, 6.078, 16.63], [9.764, 2.119, 23.355], [4.516, 3.414, 23.729], [2.622, 7.043, 18.05], [2.767, 7.367, 23.36], [2.765, 0.646, 21.969], [1.014, 0.974, 23.782], [4.517, 6.22, 23.78], [2.753, 9.866, 18.081], [9.623, 6.918, 18.482], [4.297, 4.574, 20.201], [1.015, 10.033, 22.258], [4.515, 4.782, 22.254], [0.99, 5.883, 18.635], [10.877, 7.79, 14.946], [2.779, 3.179, 19.695], [4.376, 5.733, 18.528], [9.866, 1.912, 17.633], [6.206, 1.689, 18.051], [8.135, 1.965, 19.736], [6.266, 7.368, 23.356], [2.765, 2.119, 23.358], [1.014, 8.664, 23.733], [6.161, 8.555, 19.678], [4.48, 9.846, 20.096], [8.209, 4.554, 20.035], [9.765, 0.643, 21.967], [2.744, 8.499, 19.591], [6.263, 8.616, 21.771], [9.926, 8.596, 19.608], [6.898, 7.087, 18.636], [6.266, 5.894, 21.965], [4.377, 0.809, 16.11], [8.012, 8.665, 23.73], [10.14, 9.711, 17.916], [8.015, 3.416, 23.732], [4.49, 2.008, 19.894], [1.012, 3.415, 23.729], [1.015, 4.783, 22.255], [9.766, 7.368, 23.358], [9.766, 5.895, 21.968], [1.045, 9.841, 20.077], [9.77, 3.052, 19.542], [5.342, 8.365, 15.982], [1.686, 6.019, 14.457], [3.276, 5.809, 10.586], [5.847, 9.57, 17.939], [4.167, 5.083, 12.933], [9.672, 10.254, 14.216], [9.575, 5.16, 14.605], [7.919, 4.3, 13.414], [5.415, 1.098, 14.292], [6.51, 5.479, 14.47], [8.768, 7.526, 14.272], [8.0, 0.288, 17.457], [1.476, 1.055, 16.049], [2.892, 1.994, 17.965], [2.717, 4.561, 18.176], [1.186, 9.768, 14.824], [9.998, 3.472, 15.904], [5.046, 9.548, 13.727], [1.574, 3.912, 15.659], [7.371, 0.841, 15.108]]}, "notes_on_the_results": {"known_limit": "Where our DFT code holds a lanthanide's 4f shell in the core, it uses pslibrary's PAW files with an added f projector. That projector was set by agreement with VASP, so a repeat in VASP isn't wholly independent. "}, "run_times": ["melt and quench of 2 cells with the learned potential PET-MAD, 64 runs (164 atoms): 2,121 to 5,505 s each on 4 vCPUs (AMD EPYC, Intel Xeon).", "r²SCAN relaxation in our DFT code, 128 runs (164 atoms): 119 to 1,366 s each on 16 vCPUs (AMD EPYC, Intel Xeon).", "HSE06 single point in our DFT code, 4 runs (164 atoms): 464 to 1,400 s each on 16 vCPUs (AMD EPYC, Intel Xeon)."]}